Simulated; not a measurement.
{"formula": "Ca2YAg9", "space_group": "R-3m", "property": "Bader charges", "method": {"name": "r²SCAN, with Bader's analysis of the density", "program": "our DFT code", "known_error": "In our tests on over 100 crystals, our DFT code's and VASP's mean charges of an element differed by 0.01 e in the median, and by about 0.3 e at most, in perchlorates, where our DFT code's match a calculation with all the electrons."}, "notes": ["Sites are numbered by element in the order of the structure's list, and are given only where an element's atoms differ by 0.05 e or more.", "A Bader charge is not an oxidation state: in a salt it's usually smaller, and in an alloy it also counts how the atoms share the space.", "Our own script averages the atoms' charges, and gives any maximum of the density on a bond between two like atoms of a non-metal or metalloid to those atoms.", "Electrons between the atoms, as in an electride, count as an atom's unless the density has a maximum there."], "structure": {"cell": {"a": 5.587, "c": 27.966}, "sites": [["Ca", "6c", 0, 0, 0.1407], ["Y", "3a", 0, 0, 0], ["Ag", "3b", 0, 0, 0.5], ["Ag", "6c", 0, 0, 0.3329], ["Ag", "18h", 0.1658, 0.8342, 0.2501]], "relaxed_in": "r²SCAN", "starting_structure": "a calculated one from the Alexandria database"}, "values": {"mean_charges_e": {"Ca": 1.37, "Y": 1.72, "Ag": -0.49}, "charges_of_unlike_sites_e": {"Ag1": -0.65, "Ag2": -0.44, "Ag3": -0.49}, "mean_basin_volumes_Å3": {"Ca": 15.0, "Y": 19.0, "Ag": 22.6}}, "ground_state": {"method": "r²SCAN", "program": "our DFT code", "energy_above_hull_meV_per_atom": 57, "magnetic_order": "none"}, "run_times": {"this_property": ["Our DFT code, r²SCAN single point with Bader charges (12 atoms, 392 k-points): 53 s on 4 vCPUs (Intel Xeon)."]}}